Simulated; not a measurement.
{"formula": "Bi4Te3", "space_group": "R-3m", "property": "optical response and colour of a metal", "method": {"name": "r²SCAN+rVV10", "program": "dft", "known_error": "In our tests on 21 metals, its reflectance near 633 nm missed the measured one by 4 percentage points in the median, but by 19 to 28 in copper, TiN and AuAl₂, and in an earlier test by 38 in VN."}, "notes": ["The spectrum is that of independent particles, without local fields or spin–orbit coupling. The free electrons' damping isn't calculated, but taken as 0.1 eV. The transitions between bands are smeared by 0.1 eV, and their lifetimes, which would smooth peaks and dips, are left out.", "A reflectance is a flat surface's at normal incidence, and the colour is that of its mirror reflection in daylight. They and ε are means over polarisations. The film is free-standing and has that mean ε, and the sunlight is AM1.5G. The sphere is far smaller than the wavelength, and a value for a range is a mean over photon energy.", "Local fields would change ε most for light polarised perpendicular to its layers.", "The remaining notes are on the crystal's structure and ground state.", "A crystal with this formula and space group has been made, but this one began from another, predicted structure, and needn't have the same arrangement of atoms."], "caution": "Some of these results are doubtful; see the notes after them.", "values": {"unscreened_plasma_energy_of_free_electrons_eV": null, "polarisation_of_plasmon_and_onset": "none, as they are those of the mean ε", "lowest_plasmon_eV": null, "interband_onset_eV": null, "reflectance_percent": {"450 nm": 75, "550 nm": 70, "633 nm": 65, "650 nm": 65}, "permittivity_at_633_nm": {"ε1": 15, "ε2": 50}, "interband_ε2": {"0.5 eV": 28, "0.75 eV": 24, "1 eV": 25, "1.25 eV": 26, "1.5 eV": 31, "2 eV": 51, "3 eV": 15, "5 eV": 2.8}, "colour_CIELAB": {"L*": 87, "a*": -2, "b*": -4, "C*": 5}, "sunlight_absorbed_by_an_opaque_piece_percent": 37, "daylight_through_a_10_nm_film_percent": 7, "width_of_hyperbolic_range_eV": 0.0, "absorption_of_a_small_sphere_in_water_um2_per_um3": {"400 to 700 nm": 6.4, "700 to 1350 nm": 2.0}, "mean_interband_ε2_from_800_to_2500_nm": 26}, "structure": {"cell": {"a": 4.438, "c": 86.338}, "sites": [["Bi", "6c", 0, 0, 0.0339], ["Bi", "6c", 0, 0, 0.2497], ["Bi", "6c", 0, 0, 0.3186], ["Bi", "6c", 0, 0, 0.4635], ["Te", "6c", 0, 0, 0.1067], ["Te", "6c", 0, 0, 0.1836], ["Te", "6c", 0, 0, 0.3972]], "relaxed_in": "r²SCAN+rVV10", "starting_structure": "a guess, made by putting other elements into another crystal's structure, and relaxing or resizing it with learned potentials"}, "ground_state": {"method": "r²SCAN+rVV10", "program": "dft", "energy_above_hull_meV_per_atom": 9, "magnetic_order": "none"}, "notes_on_the_results": {"notes": ["In this method it is a semimetal, whose few free carriers depend on how the Fermi level is smeared. Their plasma energy comes out about 0.6 eV (0.7 across c and 0.3 along c), which is too rough to count as a value, and the plasmon gets none either.", "Up to 8 eV, the mean ε₂ of the transitions between bands has local peaks of 55 at 2.1 eV and 5.6 at 7.2 eV. It is already over 1 at 0.3 eV, the lowest energy that is looked at, so no onset is given.", "At 633 nm, depending on the polarisation, it reflects 66% across c and 63% along c, a contrast of 3 points.", "The absorption of a small sphere of it in water has no strong, clear peak between 0.5 and 5 eV, but rises to 190 μm² per μm³ by 5 eV. The sphere's plasmon needs ε₁ near −3.5 and a small ε₂.", "From 7.16 eV to 7.41 eV, ε₁ is negative for one polarisation and positive for another, and that is the widest of several such stretches. But to count as hyperbolic it has to be larger in size than ε₂ in both, and no such range is 0.05 eV wide. Within that stretch it comes nearest at 7.24 eV, where ε is −0.96 + 6.0i across c and 0.68 + 4.7i along c.", "The remaining notes are on the crystal's structure and ground state.", "The crystal lies 9 meV per atom above another structure of this formula, a measured one (COD 9011203) in space group R-3m too but with its atoms arranged differently.", "The ground state's bands, in r²SCAN+rVV10, touch or overlap only slightly, and that functional can close a real gap.", "Spin–orbit coupling takes the ground state's density of states at the Fermi level from 0.04 to 0.07 per eV per atom."]}, "run_times": {"this_property": ["r²SCAN+rVV10 single point with independent-particle optics (14 atoms, 169 k-points, 130 empty bands, k·p interpolation between the k-points): 36 min on 16 vCPUs (AMD EPYC)."]}}